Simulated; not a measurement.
{"formula": "Mg3NpO6", "space_group": "R-3", "property": "relaxed structure and formation energy", "method": {"name": "r²SCAN+U (U = 1 eV on Np)", "program": "dft", "known_error": "On 18 oxides and halides of Np and Pu in our tests, each left out of the fit of its elements' energies, it missed measured formation enthalpies by 0.04 eV per atom on average, but, partly against estimated enthalpies, it put some halides 0.05 to 0.27 too low."}, "notes": ["A learned potential took the relaxation's first steps, and DFT finished it. No distortion of lower symmetry was looked for, except any that an order of spins or orbitals brings, so the crystal may be unstable against one.", "The values with spin–orbit coupling rest on a further run, with no atom moved and the spins started along c. All the others leave it out.", "The hull is built from a list of measured and predicted phases of these elements, in the same method. Most of those were relaxed by a learned potential and then loosely by DFT, which in a few left the potential's cell as it was.", "The energies of the metals with a U, and of O₂, F₂ and Cl₂, each have a shift that is fitted to measured formation enthalpies.", "A label such as Np1 counts that element's sites, in the structure's order.", "The formation energy is relative to hcp Mg, Np's fitted energy and O₂'s fitted energy.", "Our list of phases has no other structure of this formula, so none was compared.", "The moments on neptunium are the spins alone, without the orbital moment, which opposes the spin and is usually as large or larger. The real moments on neptunium, and their order, may be quite different, or they may vanish.", "Neptunium has no stable isotope, so this crystal is radioactive.", "The formation energy isn't corrected for spin–orbit coupling.", "In our tests on NpO₂ and PuO₂, the gap in r²SCAN+U was 0.9 to 1.4 eV too narrow (against the measured gaps in McCleskey et al., J. Appl. Phys. 113, 013515, 2013).", "With spin–orbit coupling a gap in r²SCAN+U is usually too narrow, so it needn't be nearer the real one than the gap without.", "r²SCAN+U can choose the wrong magnetic order, or give one to a crystal that really has none."], "caution": "Some of these results are doubtful; see the notes after them.", "values": {"formation_energy_eV_per_atom": -2.957, "energy_above_hull_meV_per_atom": 46, "band_gap_eV": 2.99, "gap_is_direct": false, "least_direct_gap_eV": 3.07, "density_g_per_cm3": 5.66, "volume_Å3_per_atom": 11.91, "magnetic_order": "ferrimagnetic", "kind_of_order_is_decided_in_this_method": false, "net_moment_μB_per_formula_unit": 0.0, "band_gap_with_spin_orbit_eV": 2.55, "dimensions_of_bonding": 3, "is_polar": false, "nearest_neighbours_Å": {"Mg–O": 2.02, "Np–O": 2.05}, "neighbours": {"Mg": "6 O at 2.02 to 2.27 Å", "Np1": "6 O at 2.05 Å [NpO₆ octahedron, angles 84 to 96°]", "Np2": "6 O at 2.06 Å [NpO₆ octahedron, angles 85 to 95°]", "O1": "3 Mg (1 at 2.05, 1 at 2.13 and 1 at 2.22 Å) and 1 Np at 2.05 Å", "O2": "3 Mg (1 at 2.02, 1 at 2.20 and 1 at 2.27 Å) and 1 Np at 2.06 Å"}, "shortest_distances_of_other_pairs_Å": {"Mg–Np": 3.13, "Mg–Mg": 3.22}, "lowest_mixture_of_other_formulas": [{"formula": "MgNpO4", "space_group": "Cmmm", "share_of_atoms": 0.6, "formation_energy_eV_per_atom": -2.975, "structure_is_by_analogy": true}, {"formula": "MgO", "space_group": "Fm-3m", "share_of_atoms": 0.4, "formation_energy_eV_per_atom": -3.047, "structure_is_from": "the Materials Project"}], "energy_above_that_mixture_meV_per_atom": 46}, "structure": {"cell": {"a": 8.843, "c": 10.553}, "sites": [["Mg", "18f", 0.0399, 0.2664, 0.2114], ["Np", "3a", 0, 0, 0], ["Np", "3b", 0, 0, 0.5], ["O", "18f", 0.0221, 0.1892, 0.8761], ["O", "18f", 0.0249, 0.2099, 0.3983]], "relaxed_in": "r²SCAN+U (U = 1 eV on Np)", "before_relaxation": {"source": "a calculated one from the Alexandria database", "space_group": "R-3", "cell": {"a": 8.929, "c": 10.645}, "sites": [["Mg", "18f", 0.0403, 0.2667, 0.2112], ["Np", "3a", 0, 0, 0], ["Np", "3b", 0, 0, 0.5], ["O", "18f", 0.0218, 0.1892, 0.877], ["O", "18f", 0.0263, 0.2091, 0.3981]]}}, "notes_on_the_results": {"notes": ["The lowest orders that were compared lie within 1 meV per magnetic atom of each other, so in this method the crystal would order only below about 10 K, if at all, unless other pairs of spins couple more strongly.", "Through its 6 O, Mg shares edges with 4 Mg and 2 Np, and corners with 4 Mg (Mg–O–Mg 123 to 124°) and 2 Np. Through its 6 O, each Np shares edges with 6 Mg, and corners with 6 Mg.", "The magnetic order is undecided, since the lowest states are too close to rank with confidence. Its opposed Np moments are equal, as in an antiferromagnet, and it counts as ferrimagnetic only because no symmetry relates their sites.", "Occupations of the f shells' natural orbitals, out of 1 for each spin, with U = 1 eV on Np: Np1, majority 1.00, 0.38 × 3, 0.13 × 2, 0.11 and minority 0.28 × 2, 0.26, 0.12 × 2, 0.11, 0.00; Np2, majority 1.00, 0.38 × 2, 0.37, 0.14, 0.12 × 2 and minority 0.28, 0.27 × 2, 0.13, 0.11 × 2, 0.00. These 5f orbitals are found without spin–orbit coupling, which would mix them, so the real states are combinations of them.", "The electrons with a U may settle in several states, and this is the lowest that a search found in this cell.", "The band gap runs from the top of the valence bands at a point near k = (0, 0, 0.6) in the spin of the negative moments to the bottom of the conduction bands at the zone-boundary point k = (0, 1, 0.5) in the other. The least direct gap within one spin lies at a point near k = (0.19, 0.33, 0.76). Here k is in the reciprocal axes of the conventional cell."]}, "run_times": {"relaxation_and_ground_state": ["The learned potential PET-OMat, first guess at the structure, which DFT may not use (20 atoms): 11 s on 4 vCPUs (Intel Xeon).", "r²SCAN+U single point, 8 runs (20 atoms): from 19 s (54 k-points, light settings) to 54 s (54 k-points, spin-polarised) on 4 vCPUs (Intel Xeon), summing to 4.4 min.", "r²SCAN+U single point, 10 runs (spin-polarised): from 20 s (40 atoms, 3×3×3 k-mesh, light settings) to 2.7 min (40 atoms, 108 k-points) on 16 vCPUs (Intel Xeon), summing to 9.7 min.", "r²SCAN+U search for the lowest filling of the orbitals, 2 runs (20 atoms, 3×3×3 k-mesh, spin-polarised, light settings): 24 s to 5.1 min each on 4 vCPUs (Intel Xeon).", "r²SCAN+U relaxation (20 atoms, 54 k-points, spin-polarised, 6 steps): 46 s on 16 vCPUs (Intel Xeon).", "r²SCAN+U single point with band energies, 4 runs (20 atoms, spin-polarised): from 17 s (32 k-points, bands at 16 k-points) to 53 s (6×6×6 k-mesh, bands at 63 k-points) on 16 vCPUs (Intel Xeon), summing to 2.5 min.", "r²SCAN+U+SOC single point with band energies, 2 runs (20 atoms, 32 k-points): 52 s (bands at 16 k-points) and 4.6 min (with a search for the band edges over many further k-points) on 16 vCPUs (Intel Xeon).", "Together these used 5.6 vCPU-hours."]}}